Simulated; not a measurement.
{"material": "amorphous SiO₂/largely crystalline HfO₂ with an oxide layer of 50% Ac and 50% P", "family": "dipole layers between amorphous silica and largely crystalline hafnia", "design": {"dopant": "P", "codopant": "Ac", "share": 50}, "added_cations_1e14_per_cm2": {"Ac": 3.63, "P": 3.63}, "method": "Learned potentials made this structure. NEP89 quenched the two films, and PET-MAD relaxed them, and then, with every mass set to 25 u, melted the middle of the stack at 5000 K, held it at 3200 K for 4.5 ps, cooled it to 1400 K in 9 ps and then to 100 K, and relaxed it. r²SCAN at 500 eV (PAW, Γ point, dipole correction) then relaxed it for up to 12 steps, towards 0.12 eV/Å. Atoms tagged 0 stayed where the potentials put them, and those tagged 2 moved as one body. The undoped stacks' and crystalline oxides' values were calculated beforehand in the DFT code, with the same PAW files. A threshold shift is the vacuum step of a blank, which is the same stack with a layer of HfO₂, less this stack's. In trials with P alone, no chain of bonds joined the silica to the hafnia in 3 of 16 cells. The shift of such a cell is that of two separate faces with the oxide between them, and not of a bonded gate stack.", "check_against_measurements": "This method missed its check: for six elements, differences between mean shifts were 0.32 V off, where 0.25 was allowed and predicting no change gives 0.44. That supports a large change's direction, and not its size. The other quantities are unchecked. No measured shift was compared for Ac. No measured shift was compared for P.", "limits": "There is no silicon channel, gate metal or fixed charge, and the layer was put at the interface by hand. The potentials have no explicit long-range electrostatics. PET-MAD's energies favour large dipoles more than r²SCAN's do, so it probably exaggerates differences between layers. The slab's free faces can set its gap. The melt's height is fixed by an assumed volume for each oxide, which the added thickness mostly repeats.", "note": "This is one small glass. Its step scatters from glass to glass by 0.6 to 1.2 V, depending on the layer, so only the mean of many is a prediction. A state's shares are as the DFT code divides it among the atoms, and another division would give other shares.", "zero_of_the_shifts": "The blank only adds HfO₂ to HfO₂, which should shift nothing, yet its vacuum step lies 0.26 ± 0.05 V from that of the stack with no layer, for an unknown cause. So the zero of these shifts is unsure by about that much, and those from the blank were mostly more negative than the measured ones.", "threshold_shift_of_all_cells_V": {"mean": -0.328, "standard_error": 0.091, "cells": 127, "mean_from_the_stack_with_no_layer": -0.067}, "r2SCAN": {"vacuum_step_hafnia_less_silica_eV": -1.32, "slab_gap_eV": 4.377, "highest_filled_state_shares": {"O": 0.94, "Si": 0.0, "Hf": 0.01, "P": 0.02, "Ac": 0.02}, "lowest_empty_state_shares": {"O": 0.39, "Si": 0.0, "Hf": 0.61, "P": 0.0, "Ac": 0.0}, "threshold_shift_V": 0.03, "largest_force_left_eV_per_angstrom": 0.458, "dopants": {"Ac": {"effective_coordination_number": 6.63, "oxygen_bond_angstrom": 2.605, "share_of_its_oxygens_on_Si": 0.23, "share_of_its_oxygens_on_Hf": 0.54}, "P": {"effective_coordination_number": 3.92, "oxygen_bond_angstrom": 1.54, "share_of_its_oxygens_on_Si": 0.12, "share_of_its_oxygens_on_Hf": 0.44}}, "Si_O_Si_bridges": 45, "oxygens_on_one_Si": 6, "O_O_bonds": 0}, "structure_from_the_learned_potentials": {"cell_angstrom": [10.5, 10.5, 30.0], "elements": "O O O Si O Si Si Si Si O O O Si O O Si O O Si O Si O O Si O Si O Si O Si O O O O O Si O O Si O Si O O O O O O Si O O O O O O O Si O Si Si Si Si O Si O O O O O Si O O O O Hf O Hf Hf O O O O O O O O O Hf Hf O O O Hf O Hf O O O O Hf O Hf O O O Hf O Hf Hf O O O O Hf Hf Hf O Hf Hf O Hf O O O Hf Hf Hf O O O Hf O Hf O O O O O O O O Hf O O O P O O O O O O P O Ac O P O Ac O O O O O P O Ac Ac O", "tags": "101001111001011111000011000010001111110101010010000100011110101101010100221221221222211121211122222122112111212212211112111122121221112121111222111111111111111111111111", "positions_angstrom": [[3.216, 5.401, 9.735], [8.64, 5.703, 7.497], [2.424, 9.865, 9.076], [5.654, 4.928, 6.687], [6.681, 10.021, 8.796], [6.139, 1.034, 9.091], [1.076, 4.587, 11.89], [3.378, 6.372, 11.024], [1.782, 4.891, 9.163], [6.353, 4.644, 8.133], [8.553, 8.902, 7.378], [0.37, 3.003, 15.297], [1.719, 0.686, 8.478], [9.34, 1.643, 11.242], [7.875, 6.271, 12.289], [10.221, 0.48, 10.565], [5.062, 0.813, 10.334], [0.318, 10.061, 11.736], [2.967, 1.622, 5.908], [2.766, 3.223, 5.597], [8.082, 9.222, 8.876], [2.188, 3.916, 7.966], [7.354, 7.916, 9.718], [0.799, 9.93, 13.266], [8.873, 7.211, 5.349], [7.969, 4.474, 8.343], [9.904, 9.843, 5.337], [2.728, 4.519, 6.551], [2.71, 2.445, 14.502], [0.227, 0.651, 5.878], [0.451, 7.987, 6.719], [4.494, 1.259, 5.415], [7.861, 3.594, 12.016], [9.263, 9.997, 9.666], [8.437, 4.782, 9.88], [3.135, 8.442, 9.198], [0.932, 1.252, 9.783], [5.961, 9.146, 11.581], [8.563, 2.838, 5.956], [10.444, 8.891, 14.086], [8.208, 5.837, 5.926], [7.211, 2.073, 9.782], [2.876, 1.287, 7.503], [3.592, 10.446, 15.534], [8.455, 3.114, 7.569], [5.592, 3.574, 5.821], [2.366, 5.599, 12.136], [9.53, 8.482, 6.165], [0.432, 0.506, 7.494], [6.58, 5.996, 5.878], [1.726, 0.815, 5.216], [2.626, 7.76, 10.604], [4.114, 5.325, 6.812], [0.811, 6.047, 8.505], [7.326, 1.817, 5.54], [5.835, 7.996, 10.421], [4.631, 0.349, 13.075], [3.764, 9.814, 14.017], [5.611, 0.214, 11.783], [1.43, 6.865, 7.253], [7.812, 2.142, 11.31], [1.761, 5.754, 6.102], [8.503, 5.032, 11.517], [1.07, 4.087, 10.357], [8.563, 4.352, 5.27], [4.991, 6.722, 11.153], [5.712, 1.647, 7.654], [4.748, 8.446, 9.276], [5.797, 2.002, 6.083], [6.906, 1.117, 12.187], [2.737, 7.598, 7.883], [9.898, 2.016, 5.574], [8.158, 3.052, 22.97], [9.632, 10.052, 24.355], [1.748, 10.128, 19.197], [9.633, 3.052, 24.355], [1.794, 8.301, 23.252], [4.325, 9.361, 18.554], [0.427, 4.8, 24.722], [2.907, 6.551, 22.967], [4.352, 1.096, 20.555], [5.628, 6.553, 22.773], [8.486, 1.303, 24.783], [3.235, 4.802, 24.781], [8.156, 6.555, 22.971], [9.497, 8.367, 20.847], [5.596, 2.885, 20.65], [2.881, 8.276, 19.446], [0.427, 8.302, 24.726], [9.305, 6.707, 18.964], [5.627, 10.052, 22.774], [5.504, 9.94, 20.596], [3.84, 6.325, 19.595], [10.476, 6.556, 20.61], [0.381, 3.051, 22.767], [5.676, 1.301, 24.73], [2.91, 3.052, 22.967], [8.487, 8.304, 24.784], [4.381, 3.05, 24.357], [6.814, 1.236, 21.167], [7.045, 1.303, 23.259], [3.234, 1.302, 24.78], [7.329, 5.598, 15.94], [4.255, 8.385, 20.942], [7.046, 4.803, 23.257], [7.699, 9.172, 14.787], [5.55, 6.682, 20.646], [0.234, 10.043, 20.657], [0.378, 10.05, 22.768], [9.474, 1.305, 20.979], [0.379, 6.552, 22.768], [8.488, 4.804, 24.782], [8.139, 8.337, 19.237], [7.043, 8.303, 23.26], [1.796, 4.8, 23.252], [1.362, 3.048, 19.148], [2.588, 4.771, 19.268], [2.746, 1.468, 19.43], [9.467, 4.731, 20.646], [4.378, 10.051, 24.358], [1.516, 8.264, 21.044], [6.367, 4.784, 20.966], [1.547, 4.926, 21.008], [4.518, 8.721, 16.474], [1.795, 1.302, 23.251], [9.632, 6.552, 24.355], [9.531, 10.18, 18.977], [5.676, 4.801, 24.727], [6.738, 2.65, 19.053], [4.379, 6.55, 24.357], [5.631, 3.051, 22.773], [8.113, 1.178, 19.485], [1.335, 6.699, 18.893], [3.914, 3.384, 19.667], [3.234, 8.302, 24.779], [2.833, 1.727, 17.479], [0.427, 1.303, 24.723], [6.915, 10.061, 19.178], [5.097, 4.624, 15.036], [9.393, 2.566, 18.641], [0.016, 3.036, 20.666], [2.906, 10.052, 22.968], [8.155, 10.053, 22.971], [5.675, 8.302, 24.732], [1.24, 2.464, 14.174], [4.479, 8.446, 14.46], [0.37, 6.7, 16.415], [2.588, 7.816, 17.204], [2.373, 9.61, 13.247], [5.22, 6.823, 16.447], [10.095, 5.211, 12.105], [1.576, 6.612, 17.262], [6.692, 6.872, 19.052], [7.938, 4.802, 18.414], [8.116, 8.592, 17.146], [5.787, 5.404, 16.141], [0.69, 0.988, 13.979], [0.2, 1.242, 17.026], [6.11, 10.042, 16.484], [1.51, 1.346, 21.116], [1.092, 3.242, 12.838], [2.32, 5.255, 17.253], [5.636, 4.505, 17.407], [7.615, 9.723, 16.201], [8.421, 0.516, 16.452], [8.829, 7.153, 14.318], [4.511, 2.298, 15.99], [6.832, 8.312, 21.117]]}, "structure_after_r2SCAN": {"cell_angstrom": [10.5, 10.5, 30.0], "elements": "O O O Si O Si Si Si Si O O O Si O O Si O O Si O Si O O Si O Si O Si O Si O O O O O Si O O Si O Si O O O O O O Si O O O O O O O Si O Si Si Si Si O Si O O O O O Si O O O O Hf O Hf Hf O O O O O O O O O Hf Hf O O O Hf O Hf O O O O Hf O Hf O O O Hf O Hf Hf O O O O Hf Hf Hf O Hf Hf O Hf O O O Hf Hf Hf O O O Hf O Hf O O O O O O O O Hf O O O P O O O O O O P O Ac O P O Ac O O O O O P O Ac Ac O", "tags": "101001111001011111000011000010001111110101010010000100011110101101010100221221221222211121211122222122112111212212211112111122121221112121111222111111111111111111111111", "positions_angstrom": [[3.239, 5.396, 9.721], [8.64, 5.703, 7.497], [2.458, 9.874, 9.052], [5.654, 4.928, 6.687], [6.681, 10.021, 8.796], [6.158, 1.04, 9.079], [1.099, 4.686, 11.884], [3.428, 6.385, 10.994], [1.796, 4.899, 9.164], [6.353, 4.644, 8.133], [8.553, 8.902, 7.378], [0.715, 2.643, 15.284], [1.719, 0.686, 8.478], [9.359, 1.609, 11.26], [7.835, 6.293, 12.128], [10.197, 0.442, 10.549], [5.069, 0.848, 10.305], [0.139, 9.875, 11.675], [2.967, 1.622, 5.908], [2.766, 3.223, 5.597], [8.082, 9.222, 8.876], [2.188, 3.916, 7.966], [7.387, 7.903, 9.676], [0.969, 9.936, 13.048], [8.873, 7.211, 5.349], [7.969, 4.474, 8.343], [9.904, 9.843, 5.337], [2.728, 4.519, 6.551], [3.0, 2.476, 14.106], [0.227, 0.651, 5.878], [0.451, 7.987, 6.719], [4.494, 1.259, 5.415], [7.938, 3.596, 12.002], [9.249, 10.034, 9.602], [8.484, 4.736, 9.847], [3.172, 8.453, 9.168], [0.948, 1.205, 9.818], [6.01, 9.179, 11.479], [8.563, 2.838, 5.956], [10.843, 9.159, 14.291], [8.208, 5.837, 5.926], [7.246, 2.059, 9.777], [2.876, 1.287, 7.503], [3.387, 9.885, 15.167], [8.455, 3.114, 7.569], [5.592, 3.574, 5.821], [2.395, 5.678, 12.116], [9.53, 8.482, 6.165], [0.432, 0.506, 7.494], [6.58, 5.996, 5.878], [1.726, 0.815, 5.216], [2.67, 7.758, 10.555], [4.114, 5.325, 6.812], [0.811, 6.047, 8.505], [7.326, 1.817, 5.54], [5.872, 7.984, 10.376], [4.663, 0.296, 13.01], [3.744, 9.542, 13.613], [5.649, 0.226, 11.718], [1.43, 6.865, 7.253], [7.846, 2.149, 11.304], [1.761, 5.754, 6.102], [8.513, 5.041, 11.462], [1.093, 4.114, 10.374], [8.563, 4.352, 5.27], [5.039, 6.719, 11.094], [5.712, 1.647, 7.654], [4.784, 8.438, 9.228], [5.797, 2.002, 6.083], [6.9, 1.159, 12.186], [2.737, 7.598, 7.883], [9.898, 2.016, 5.574], [8.343, 2.529, 22.163], [9.817, 9.528, 23.548], [1.98, 9.655, 18.388], [9.819, 2.528, 23.548], [1.98, 7.778, 22.445], [4.573, 8.858, 17.893], [0.613, 4.276, 23.915], [3.093, 6.028, 22.16], [4.614, 0.593, 19.829], [5.814, 6.03, 21.966], [8.672, 0.779, 23.976], [3.421, 4.278, 23.974], [8.341, 6.031, 22.164], [9.695, 7.837, 20.07], [5.863, 2.367, 19.846], [3.111, 7.736, 18.744], [0.612, 7.779, 23.918], [9.551, 6.234, 18.108], [5.813, 9.528, 21.967], [5.719, 9.416, 19.8], [4.059, 5.811, 18.811], [10.676, 6.026, 19.805], [0.566, 2.527, 21.96], [5.861, 0.778, 23.923], [3.095, 2.528, 22.16], [8.672, 7.78, 23.977], [4.567, 2.527, 23.55], [7.07, 0.723, 20.339], [7.23, 0.779, 22.452], [3.42, 0.779, 23.973], [7.646, 5.319, 15.263], [4.475, 7.845, 20.214], [7.232, 4.279, 22.45], [8.019, 9.367, 14.116], [5.782, 6.132, 19.829], [0.432, 9.533, 19.849], [0.564, 9.527, 21.961], [9.672, 0.712, 20.135], [0.564, 6.029, 21.961], [8.673, 4.281, 23.975], [8.35, 7.816, 18.466], [7.228, 7.78, 22.453], [1.982, 4.276, 22.445], [1.624, 2.527, 18.383], [2.791, 4.236, 18.478], [3.037, 1.003, 18.708], [9.694, 4.234, 19.843], [4.564, 9.528, 23.551], [1.721, 7.755, 20.258], [6.637, 4.263, 20.188], [1.761, 4.466, 20.202], [4.685, 8.287, 15.838], [1.981, 0.778, 22.444], [9.817, 6.029, 23.548], [9.78, 9.579, 18.145], [5.861, 4.277, 23.92], [6.899, 2.112, 18.174], [4.564, 6.027, 23.55], [5.816, 2.527, 21.966], [8.326, 0.66, 18.554], [1.555, 6.193, 18.105], [4.122, 2.949, 19.093], [3.419, 7.778, 23.972], [3.393, 1.368, 16.858], [0.612, 0.779, 23.916], [7.13, 9.506, 18.397], [5.508, 4.307, 14.19], [9.642, 2.113, 17.998], [0.197, 2.473, 19.816], [3.092, 9.528, 22.16], [8.341, 9.529, 22.164], [5.86, 7.778, 23.925], [1.512, 2.456, 14.026], [4.556, 8.181, 13.8], [0.675, 6.308, 15.603], [2.845, 7.342, 16.492], [2.452, 9.474, 12.663], [5.474, 6.452, 15.669], [10.107, 5.324, 12.046], [1.843, 6.137, 16.499], [6.922, 6.353, 18.251], [8.24, 4.239, 17.605], [8.171, 8.264, 16.302], [6.102, 5.058, 15.349], [1.033, 1.025, 13.518], [0.644, 0.323, 16.285], [6.168, 9.772, 15.754], [1.698, 0.825, 20.34], [1.079, 3.437, 12.908], [2.574, 4.794, 16.454], [5.913, 4.106, 16.578], [7.707, 9.578, 15.581], [8.413, 0.307, 16.195], [9.047, 7.12, 14.052], [5.006, 1.942, 15.278], [7.047, 7.776, 20.317]]}, "run_times": ["melt and quench of 2 cells with the learned potential PET-MAD, 64 runs (168 atoms): 2,144 to 7,727 s each on 4 vCPUs (AMD EPYC, Intel Xeon).", "r²SCAN relaxation, 127 runs (168 atoms): 392 to 2,006 s each on 16 vCPUs (AMD EPYC, Intel Xeon).", "HSE06 single point, 4 runs (168 atoms): 931 to 1,715 s each on 16 vCPUs (AMD EPYC, Intel Xeon)."]}